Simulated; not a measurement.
{"formula": "Mg4Ir3Cu", "space_group": "I4/mmm", "property": "Bader charges", "method": {"name": "r²SCAN, with Bader's analysis of the density", "program": "our DFT code", "known_error": "In our tests on over 100 crystals, our DFT code's and VASP's mean charges of an element differed by 0.01 e in the median, and by about 0.3 e at most, in perchlorates, where our DFT code's match a calculation with all the electrons."}, "notes": ["Sites are numbered by element in the order of the structure's list, and are given only where an element's atoms differ by 0.05 e or more.", "A Bader charge is not an oxidation state: in a salt it's usually smaller, and in an alloy it also counts how the atoms share the space.", "Our own script averages the atoms' charges, and gives any maximum of the density on a bond between two like atoms of a non-metal or metalloid to those atoms.", "Electrons between the atoms, as in an electride, count as an atom's unless the density has a maximum there.", "The values leave out spin–orbit coupling."], "structure": {"cell": {"a": 4.393, "c": 12.249}, "sites": [["Mg", "8g", 0, 0.5, 0.1266], ["Ir", "2a", 0, 0, 0], ["Ir", "4e", 0, 0, 0.2489], ["Cu", "2b", 0, 0, 0.5]], "relaxed_in": "r²SCAN", "starting_structure": "a calculated one from the Alexandria database"}, "values": {"mean_charges_e": {"Mg": 1.61, "Ir": -1.91, "Cu": -0.68}, "charges_of_unlike_sites_e": {"Ir1": -2.1, "Ir2": -1.82}, "mean_basin_volumes_Å3": {"Mg": 5.0, "Ir": 26.7, "Cu": 18.1}}, "ground_state": {"method": "r²SCAN", "program": "our DFT code", "energy_above_hull_meV_per_atom": 56, "magnetic_order": "none"}, "run_times": {"this_property": ["Our DFT code, r²SCAN single point with Bader charges (8 atoms, 800 k-points): 29 s on 4 vCPUs (Intel Xeon)."]}}